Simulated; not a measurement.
{"material": "amorphous SiO₂/largely crystalline HfO₂ with an oxide layer of 50% C and 50% Ca", "family": "dipole layers between amorphous silica and largely crystalline hafnia", "design": {"dopant": "C", "codopant": "Ca", "share": 50}, "added_cations_1e14_per_cm2": {"C": 3.63, "Ca": 3.63}, "method": "Learned potentials made this structure. NEP89 quenched the two films, and PET-MAD relaxed them, and then, with every mass set to 25 u, melted the middle of the stack at 5000 K, held it at 3200 K for 4.5 ps, cooled it to 1400 K in 9 ps and then to 100 K, and relaxed it. r²SCAN at 500 eV (PAW, Γ point, dipole correction) then relaxed it for up to 12 steps, towards 0.12 eV/Å. Atoms tagged 0 stayed where the potentials put them, and those tagged 2 moved as one body. The undoped stacks' and crystalline oxides' values were calculated beforehand in the DFT code, with the same PAW files. A threshold shift is the vacuum step of a blank, which is the same stack with a layer of HfO₂, less this stack's. In trials with C alone, no chain of bonds joined the silica to the hafnia in 12 of 16 cells. The shift of such a cell is that of two separate faces with the oxide between them, and not of a bonded gate stack. About half of the carbon was free CO₂.", "check_against_measurements": "This method missed its check: for six elements, differences between mean shifts were 0.32 V off, where 0.25 was allowed and predicting no change gives 0.44. That supports a large change's direction, and not its size. The other quantities are unchecked. No measured shift was compared for C. No measured shift was compared for Ca.", "limits": "There is no silicon channel, gate metal or fixed charge, and the layer was put at the interface by hand. The potentials have no explicit long-range electrostatics. PET-MAD's energies favour large dipoles more than r²SCAN's do, so it probably exaggerates differences between layers. The slab's free faces can set its gap. The melt's height is fixed by an assumed volume for each oxide, which the added thickness mostly repeats.", "note": "This is one small glass. Its step scatters from glass to glass by 0.6 to 1.2 V, depending on the layer, so only the mean of many is a prediction. A state's shares are as the DFT code divides it among the atoms, and another division would give other shares.", "zero_of_the_shifts": "The blank only adds HfO₂ to HfO₂, which should shift nothing, yet its vacuum step lies 0.26 ± 0.05 V from that of the stack with no layer, for an unknown cause. So the zero of these shifts is unsure by about that much, and those from the blank were mostly more negative than the measured ones.", "threshold_shift_of_all_cells_V": {"mean": -0.777, "standard_error": 0.092, "cells": 124, "mean_from_the_stack_with_no_layer": -0.517}, "r2SCAN": {"vacuum_step_hafnia_less_silica_eV": -0.91, "slab_gap_eV": 4.037, "highest_filled_state_shares": {"O": 0.94, "Si": 0.04, "Hf": 0.0, "C": 0.0, "Ca": 0.02}, "lowest_empty_state_shares": {"O": 0.42, "Si": 0.0, "Hf": 0.58, "C": 0.0, "Ca": 0.01}, "threshold_shift_V": -0.235, "largest_force_left_eV_per_angstrom": 1.374, "dopants": {"C": {"effective_coordination_number": 2.48, "oxygen_bond_angstrom": 1.226, "share_of_its_oxygens_on_Si": 0.0, "share_of_its_oxygens_on_Hf": 0.3}, "Ca": {"effective_coordination_number": 5.21, "oxygen_bond_angstrom": 2.393, "share_of_its_oxygens_on_Si": 0.19, "share_of_its_oxygens_on_Hf": 0.5}}, "Si_O_Si_bridges": 47, "oxygens_on_one_Si": 2, "O_O_bonds": 0}, "structure_from_the_learned_potentials": {"cell_angstrom": [10.5, 10.5, 29.0], "elements": "O O O O O O O O O Si O O Si Si O Si Si Si O O O O O O O Si O O O O O Si O O O O O O O O O O Si Si Si O Si O O O Si O O O Si Si O O Si Si Si O Si O Si Si O O Si O Si Si O Hf O O Hf Hf Hf O O Hf Hf O O O O Hf O O O O Hf Hf Hf Hf Hf O O O O Hf Hf O O O Hf O Hf O O O Hf Hf O O Hf O O Hf O Hf O O O Hf Hf O O O O O O Hf O O O O O O O O O O C O O O C O O O Ca O O O Ca Ca C O C O O Ca", "tags": "01101110110101000101001000100111001000011100110111111101000100000100111121112212122111121122111111222112222212221121222222121221111122122212111111111111111111111111", "positions_angstrom": [[2.528, 2.356, 7.587], [2.722, 8.047, 10.901], [9.513, 0.632, 10.422], [9.384, 2.866, 5.315], [2.64, 2.577, 12.119], [0.98, 4.585, 11.321], [9.971, 0.166, 13.164], [5.701, 1.542, 7.973], [4.154, 1.984, 10.059], [1.648, 7.96, 9.693], [9.777, 0.232, 5.584], [0.654, 6.812, 10.141], [1.121, 2.605, 8.361], [9.522, 1.099, 11.999], [4.651, 5.591, 5.045], [5.046, 5.304, 8.199], [5.757, 1.38, 6.36], [9.856, 9.697, 9.699], [10.267, 6.33, 7.4], [8.064, 1.797, 12.459], [6.161, 8.542, 7.702], [0.676, 4.146, 8.205], [5.02, 8.531, 12.127], [8.3, 8.687, 6.033], [2.06, 7.514, 8.185], [2.782, 2.344, 5.969], [3.341, 0.05, 11.677], [6.246, 7.569, 5.259], [6.214, 5.723, 7.167], [9.37, 8.663, 10.922], [0.958, 9.423, 9.613], [10.335, 5.651, 10.85], [2.756, 3.814, 5.281], [6.211, 10.37, 5.885], [6.733, 2.122, 10.287], [10.495, 1.789, 7.52], [9.468, 9.701, 8.039], [2.093, 6.323, 5.876], [4.251, 1.66, 5.747], [4.562, 9.257, 9.631], [1.276, 2.278, 9.923], [6.757, 7.996, 10.208], [6.706, 8.83, 6.205], [8.045, 3.649, 5.901], [3.89, 9.127, 11.116], [5.25, 1.738, 12.438], [3.29, 5.213, 5.863], [7.598, 8.031, 12.715], [10.456, 2.46, 12.177], [4.82, 6.644, 9.086], [3.832, 1.602, 11.592], [5.492, 4.029, 9.062], [6.797, 10.284, 11.515], [9.455, 6.25, 12.038], [1.117, 7.121, 6.914], [6.694, 1.375, 11.712], [1.428, 1.684, 5.32], [7.371, 4.934, 5.073], [9.78, 4.975, 8.166], [1.248, 3.0, 11.37], [6.162, 5.963, 5.562], [6.855, 2.518, 5.924], [9.676, 9.382, 6.468], [8.59, 4.231, 7.341], [10.389, 1.69, 5.888], [5.576, 8.086, 9.102], [3.717, 4.89, 7.394], [0.492, 8.458, 6.223], [6.585, 8.69, 11.665], [9.315, 5.09, 9.708], [5.506, 2.434, 9.287], [9.222, 7.845, 12.409], [3.557, 9.135, 23.955], [3.542, 4.274, 18.702], [0.032, 2.817, 19.999], [5.3, 5.514, 18.444], [1.808, 2.734, 23.525], [1.809, 7.983, 23.523], [0.093, 4.131, 18.459], [7.06, 6.694, 23.891], [0.546, 3.561, 16.277], [3.557, 5.319, 22.424], [5.308, 7.982, 23.523], [3.633, 2.929, 20.193], [7.044, 0.328, 20.32], [6.854, 4.817, 16.45], [7.121, 5.57, 20.182], [0.062, 0.069, 22.424], [0.08, 8.051, 19.704], [5.312, 8.416, 18.457], [0.056, 3.885, 23.948], [5.307, 9.449, 22.135], [1.782, 1.577, 19.826], [5.29, 1.743, 19.793], [5.4, 6.905, 19.811], [10.399, 9.58, 18.365], [7.077, 4.315, 18.474], [5.504, 0.443, 18.202], [0.059, 6.695, 23.891], [3.559, 1.445, 23.897], [1.809, 4.198, 22.133], [7.036, 9.519, 18.773], [3.642, 9.766, 18.194], [8.81, 9.453, 22.131], [1.81, 1.472, 21.943], [8.811, 6.724, 21.937], [8.808, 2.732, 23.518], [0.059, 9.136, 23.949], [8.796, 1.719, 19.784], [7.055, 3.883, 23.944], [5.305, 1.47, 21.937], [7.059, 1.443, 23.888], [8.827, 6.905, 19.729], [1.708, 6.791, 19.821], [5.308, 6.721, 21.94], [8.542, 8.258, 18.136], [5.306, 2.733, 23.518], [8.808, 4.202, 22.13], [8.814, 1.473, 21.935], [0.058, 5.318, 22.423], [1.811, 6.72, 21.94], [7.058, 0.067, 22.422], [0.008, 0.334, 20.287], [3.558, 3.886, 23.951], [3.663, 5.274, 16.287], [7.057, 5.318, 22.423], [3.558, 0.068, 22.428], [10.489, 5.508, 20.252], [8.732, 0.297, 18.31], [7.108, 8.075, 20.205], [3.553, 5.724, 20.285], [3.612, 0.338, 20.152], [1.811, 9.447, 22.131], [8.81, 7.985, 23.519], [7.008, 2.855, 19.95], [3.558, 6.693, 23.895], [0.058, 1.444, 23.895], [5.306, 4.2, 22.128], [2.795, 8.102, 18.916], [7.059, 9.134, 23.948], [8.78, 3.086, 18.182], [1.913, 3.007, 18.41], [8.934, 5.592, 18.171], [0.19, 8.864, 16.582], [1.389, 2.616, 15.857], [1.685, 0.165, 18.349], [8.593, 4.854, 15.064], [5.094, 7.187, 14.713], [2.798, 5.811, 15.733], [2.638, 2.754, 15.878], [1.952, 6.363, 15.17], [3.632, 10.224, 16.332], [0.836, 9.799, 14.691], [7.017, 8.071, 15.65], [1.756, 5.484, 18.306], [0.816, 1.584, 15.324], [9.309, 7.167, 15.962], [4.658, 1.684, 16.212], [7.594, 4.22, 15.576], [5.136, 3.044, 18.085], [6.052, 7.617, 15.173], [7.345, 3.001, 15.26], [10.01, 8.057, 13.779], [9.491, 2.741, 14.503]]}, "structure_after_r2SCAN": {"cell_angstrom": [10.5, 10.5, 29.0], "elements": "O O O O O O O O O Si O O Si Si O Si Si Si O O O O O O O Si O O O O O Si O O O O O O O O O O Si Si Si O Si O O O Si O O O Si Si O O Si Si Si O Si O Si Si O O Si O Si Si O Hf O O Hf Hf Hf O O Hf Hf O O O O Hf O O O O Hf Hf Hf Hf Hf O O O O Hf Hf O O O Hf O Hf O O O Hf Hf O O Hf O O Hf O Hf O O O Hf Hf O O O O O O Hf O O O O O O O O O O C O O O C O O O Ca O O O Ca Ca C O C O O Ca", "tags": "01101110110101000101001000100111001000011100110111111101000100000100111121112212122111121122111111222112222212221121222222121221111122122212111111111111111111111111", "positions_angstrom": [[2.528, 2.356, 7.587], [2.714, 8.036, 10.918], [9.524, 0.573, 10.465], [9.384, 2.866, 5.315], [2.692, 2.62, 12.052], [0.84, 4.482, 11.371], [9.764, 0.018, 13.24], [5.701, 1.542, 7.973], [4.162, 1.93, 10.012], [1.635, 7.902, 9.713], [9.777, 0.232, 5.584], [0.69, 6.722, 10.194], [1.121, 2.605, 8.361], [9.508, 1.01, 12.06], [4.651, 5.591, 5.045], [5.046, 5.304, 8.199], [5.757, 1.38, 6.36], [9.851, 9.682, 9.674], [10.267, 6.33, 7.4], [8.066, 1.764, 12.438], [6.161, 8.542, 7.702], [0.676, 4.146, 8.205], [5.008, 8.561, 12.122], [8.3, 8.687, 6.033], [2.06, 7.514, 8.185], [2.782, 2.344, 5.969], [3.301, 0.05, 11.662], [6.246, 7.569, 5.259], [6.214, 5.723, 7.167], [9.295, 8.575, 10.762], [0.945, 9.367, 9.633], [10.272, 5.587, 10.858], [2.756, 3.814, 5.281], [6.211, 10.37, 5.885], [6.737, 2.152, 10.282], [10.495, 1.789, 7.52], [9.468, 9.701, 8.039], [2.093, 6.323, 5.876], [4.251, 1.66, 5.747], [4.533, 9.255, 9.618], [1.258, 2.254, 9.914], [6.713, 7.977, 10.204], [6.706, 8.83, 6.205], [8.045, 3.649, 5.901], [3.871, 9.13, 11.107], [5.236, 1.71, 12.409], [3.29, 5.213, 5.863], [7.611, 8.072, 12.67], [10.59, 2.21, 12.268], [4.794, 6.647, 9.068], [3.832, 1.593, 11.547], [5.471, 4.032, 9.068], [6.772, 10.294, 11.447], [9.308, 6.201, 11.961], [1.117, 7.121, 6.914], [6.698, 1.38, 11.692], [1.428, 1.684, 5.32], [7.371, 4.934, 5.073], [9.78, 4.975, 8.166], [1.222, 2.921, 11.395], [6.162, 5.963, 5.562], [6.855, 2.518, 5.924], [9.676, 9.382, 6.468], [8.59, 4.231, 7.341], [10.389, 1.69, 5.888], [5.549, 8.084, 9.093], [3.717, 4.89, 7.394], [0.492, 8.458, 6.223], [6.566, 8.71, 11.641], [9.274, 5.079, 9.68], [5.514, 2.439, 9.28], [9.192, 7.818, 12.246], [3.252, 8.987, 23.185], [3.237, 4.135, 17.986], [-0.285, 2.666, 19.219], [4.96, 5.447, 17.713], [1.503, 2.586, 22.755], [1.504, 7.836, 22.753], [-0.217, 4.024, 17.731], [6.755, 6.546, 23.122], [0.23, 3.356, 15.64], [3.252, 5.172, 21.654], [5.003, 7.835, 22.754], [3.317, 2.743, 19.459], [6.758, 0.177, 19.513], [6.412, 4.518, 15.706], [6.88, 5.416, 19.412], [-0.244, -0.078, 21.654], [-0.144, 7.919, 19.028], [5.122, 8.285, 17.456], [-0.249, 3.737, 23.178], [5.002, 9.302, 21.365], [1.515, 1.448, 19.09], [4.982, 1.593, 19.054], [4.921, 6.909, 18.997], [10.12, 9.462, 17.73], [6.71, 4.189, 17.743], [5.142, 0.319, 17.414], [-0.246, 6.548, 23.121], [3.254, 1.297, 23.127], [1.504, 4.051, 21.363], [6.764, 9.378, 17.953], [3.418, 9.587, 17.452], [8.505, 9.306, 21.361], [1.505, 1.324, 21.173], [8.506, 6.577, 21.167], [8.503, 2.584, 22.748], [-0.246, 8.989, 23.179], [8.48, 1.591, 19.001], [6.75, 3.735, 23.174], [5.0, 1.323, 21.167], [6.754, 1.296, 23.118], [8.513, 6.754, 18.993], [1.444, 6.68, 19.088], [5.003, 6.574, 21.17], [8.365, 8.188, 17.456], [5.001, 2.585, 22.748], [8.502, 4.054, 21.36], [8.509, 1.326, 21.165], [-0.248, 5.171, 21.653], [1.506, 6.573, 21.17], [6.753, -0.081, 21.652], [-0.339, 0.198, 19.52], [3.253, 3.738, 23.181], [3.284, 4.936, 15.603], [6.752, 5.171, 21.653], [3.253, -0.08, 21.659], [10.216, 5.371, 19.499], [8.445, 0.232, 17.428], [6.734, 7.94, 19.368], [3.202, 5.471, 19.558], [3.372, 0.183, 19.42], [1.506, 9.3, 21.361], [8.504, 7.838, 22.75], [6.711, 2.713, 19.191], [3.253, 6.546, 23.125], [-0.247, 1.296, 23.125], [5.001, 4.052, 21.359], [3.001, 7.868, 18.637], [6.754, 8.987, 23.178], [8.463, 2.966, 17.382], [1.625, 2.901, 17.695], [8.703, 5.506, 17.384], [0.31, 8.503, 16.182], [1.069, 2.342, 15.392], [1.48, -0.072, 17.76], [8.159, 3.962, 14.442], [4.877, 6.745, 14.354], [2.35, 5.409, 15.096], [2.281, 2.539, 15.1], [1.462, 5.909, 14.549], [3.181, 9.995, 15.588], [1.125, 9.612, 14.43], [6.92, 7.359, 15.256], [1.452, 5.431, 17.533], [0.516, 1.153, 15.414], [9.385, 6.974, 15.446], [4.38, 1.574, 15.452], [7.058, 3.66, 14.974], [4.828, 2.937, 17.402], [5.894, 7.022, 14.814], [6.595, 2.447, 14.911], [10.155, 8.008, 13.485], [8.904, 1.833, 14.933]]}, "run_times": ["melt and quench of 2 cells with the learned potential PET-MAD, 64 runs (164 atoms): 2,156 to 4,932 s each on 4 vCPUs (AMD EPYC, Intel Xeon).", "r²SCAN relaxation, 125 runs (164 atoms): 141 to 1,114 s each on 16 vCPUs (AMD EPYC, Intel Xeon).", "HSE06 single point, 4 runs (164 atoms): 451 to 696 s each on 16 vCPUs (AMD EPYC)."]}